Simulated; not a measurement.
{"formula": "Rb4Mg3H10", "space_group": "Cmce", "property": "band gap", "method": {"name": "HSE06, without phonons or spin–orbit coupling, but for the values that name the coupling", "program": "dft"}, "notes": ["HSE06's band edges were sought on its k-mesh, at points where the ground state's bands lie at or near their edges, and where its own levels pointed to a narrower gap. So a place that symmetry doesn't fix is usually taken from those bands, and is only rough.", "Coordinates of k are in the reciprocal axes of the conventional cell."], "structure": {"cell": {"a": 6.004, "b": 14.091, "c": 13.393}, "sites": [["Rb", "8f", 0, 0.04, 0.3611], ["Rb", "8f", 0, 0.243, 0.1042], ["Mg", "4a", 0, 0, 0], ["Mg", "8f", 0, 0.1239, 0.844], ["H", "8e", 0.25, 0.3856, 0.25], ["H", "8f", 0, 0.0252, 0.1447], ["H", "8f", 0, 0.2426, 0.3554], ["H", "16g", 0.2135, 0.0988, 0.9616]], "relaxed_in": "r²SCAN", "starting_structure": "a calculated one from the Materials Project"}, "values": {"band_gap_eV": 4.47, "gap_type": "indirect", "valence_top_at": "zone-boundary point k = (0, 1, 0)", "conduction_bottom_at": "near k = (0.44, 0, 0)", "least_direct_gap_eV": 4.59, "least_direct_gap_at": "near k = (0.44, 0, 0)", "band_gap_with_spin_orbit_eV": 4.47}, "ground_state": {"method": "r²SCAN", "program": "dft", "energy_above_hull_meV_per_atom": 0, "band_gap_eV": 3.97, "magnetic_order": "none"}, "notes_on_the_results": {"notes": ["Spin–orbit coupling doesn't change the gap in r²SCAN on this structure, and so is taken not to change HSE06's."], "on_the_method": {"known_error": "In our tests on crystals other than halides to which it gave 4 to 6 eV, HSE06 missed 14 measured band gaps by 0.4 eV on average, nearly always too narrow, and 28 edges of absorption by as much, either way."}}, "run_times": {"this_property": ["HSE06 single point with band energies (34 atoms, 12 k-points, bands at 7 k-points): 51 s on 16 vCPUs (AMD EPYC).", "r²SCAN+SOC single point with band energies (34 atoms, 16 k-points, with a search for the band edges over many further k-points): 23 s on 16 vCPUs (AMD EPYC).", "Together these used 20 vCPU-minutes.", "Of these, the runs added for a study of the band edges with spin–orbit coupling (methods run: r²SCAN+SOC) used 6.1 vCPU-minutes.", "A calculation may also rest on runs that weren't added for it."]}}